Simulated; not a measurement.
{"formula": "Rb2HgTcCl6", "space_group": "C2/m", "property": "refractive index and optical absorption", "method": {"name": "r²SCAN+rVV10 by independent particles, moved to HSE06's gap, without excitons, local fields, phonons or spin–orbit coupling", "program": "dft", "known_error": "We have no test on magnets, and in our tests on 54 other crystals with direct gaps over 1.2 eV, it missed the refractive index measured below the gap by 3% on average."}, "notes": ["In a magnet one shift for all transitions is crude, and those within an ion's own shell, which colour many such crystals, are missing. If p, d or f levels of Hg form a band edge, spin–orbit coupling mixes them, which can brighten a weak or forbidden transition, though not one that parity forbids, and can shrink the spread between polarisations.", "Spin–orbit coupling, which is left out, may change the gap and this spectrum.", "The onsets share the error of HSE06's gap. In our one test on a magnet of a 4d or 5d metal HSE06's gap was about 2 eV wider than the measured one, and in 44 magnetic insulators of 3d metals it missed by 0.7 eV on average.", "The remaining notes are on the crystal's structure and ground state.", "Without a U, the gap in r²SCAN+rVV10 of a compound with moments on an open d shell can be several times too narrow.", "r²SCAN+rVV10 can choose the wrong magnetic order, or give one to a crystal that really has none."], "structure": {"cell": {"a": 11.982, "b": 6.923, "c": 9.422, "beta": 112.54}, "sites": [["Rb", "4i", 0.2899, 0, 0.3515], ["Hg", "2a", 0, 0, 0], ["Tc", "2c", 0, 0, 0.5], ["Cl", "4i", 0.2072, 0, 0.6621], ["Cl", "8j", 0.0355, 0.2415, 0.345]], "relaxed_in": "r²SCAN+rVV10", "starting_structure": "a calculated one from the Open Quantum Materials Database"}, "values": {"refractive_index_at_long_wavelengths": 1.79, "electronic_permittivity": 3.2, "refractive_index_at_589_nm": 1.9, "refractive_index_at_589_nm_by_polarisation": {"along b": 1.83, "nearly perpendicular to the bc plane": 1.85, "at 3° from c": 2.01}, "birefringence_at_long_wavelengths": 0.06, "birefringence_at_589_nm": 0.177, "abbe_number": null, "onset_of_direct_absorption_at_1_per_μm_eV": 2.53, "onset_above_band_gap_eV": 0.13, "onset_of_direct_absorption_at_10_per_μm_eV": 2.62, "direct_absorption_at_589_nm_per_μm": 0, "efficiency_of_an_ideal_solar_cell_0.5_μm_thick_by_direct_absorption_percent": 10.3}, "ground_state": {"method": "r²SCAN+rVV10", "program": "dft", "energy_above_hull_meV_per_atom": 121, "magnetic_order": "antiferromagnetic"}, "notes_on_the_results": {"notes": ["Every transition is moved up by 0.69 eV, which makes the least direct gap 2.49 eV, as in HSE06. The band gap in HSE06 is 2.40 eV, and without phonons nothing is absorbed between the two.", "The transition across r²SCAN+rVV10's least direct gap is forbidden or nearly so: its Kane energy 2|p|²/m is under 0.01 eV. The first transition at that point whose mean Kane energy is 1 eV or more lies 2.80 eV higher.", "Some polarisation reaches 1 per μm at 2.52 eV, and at 3.03 eV all of them do, a spread of 0.51 eV. The first polarisation lies along c and the last along b, 90° apart.", "Up to 9 eV, the mean ε₂, smoothed by 0.1 eV, has 6 peaks, of which the lowest in energy and the most prominent are 1.3 at 2.7 eV, 2.4 at 4.3 eV, 2.7 at 5.6 eV and 3.4 at 7.3 eV.", "The mean index rises by 0.3687 from 656 to 486 nm, for an Abbe number of 2.4, which doesn't count, since the crystal absorbs at or near those wavelengths.", "Sunlight (AM1.5G) offers 7.4 mA/cm² above the band gap of 2.40 eV, of which a film 500 nm thick on a mirror, with no reflection at its front, absorbs 5.4 by direct transitions. With only the radiative loss of a perfect absorber with that gap, a film's efficiency would be 10.3%.", "The remaining notes are on the crystal's structure and ground state.", "The crystal's relaxation began in space group R-3 with 10 atoms in the primitive cell, and didn't keep that symmetry."]}, "run_times": {"this_property": ["HSE06 single point with band energies (20 atoms, 12 k-points, bands at 8 k-points, spin-polarised): 1.7 min on 32 vCPUs (Intel Xeon).", "r²SCAN+rVV10 single point with independent-particle optics (20 atoms, 64 k-points, 227 bands, k·p interpolation between the k-points, spin-polarised): 3.0 min on 16 vCPUs (Intel Xeon).", "r²SCAN+rVV10 single point with independent-particle optics (20 atoms, 64 k-points, 1 k-point for the optics, 51 empty bands, spin-polarised): 88 s on 16 vCPUs (Intel Xeon).", "Together these used 2.1 vCPU-hours."]}}